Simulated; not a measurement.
{"formula": "CdF2", "space_group": "Fm-3m", "property": "the elastic constants, and the bulk, shear and Young's moduli", "method": {"name": "small strains, starting from the crystal as relaxed in rev-vdW-DF2", "program": "VASP 6.6.1", "run_in": "rev-vdW-DF2", "as_run": ["VASP strained the relaxed crystal, in rev-vdW-DF2."], "in_general": "The cell is strained slightly along each independent direction, its atoms are relaxed, and the elastic constants are read from the stresses, in the ground state's own method and magnetic order. The moduli are Hill's means for a dense polycrystal at 0 K. They say how a perfect crystal gives at first, and nothing of when it yields or breaks. Our DFT code, VASP or ABINIT gives the forces and stresses, and our own scripts fit the constants to them. Outside our DFT code they also relax the atoms, and they correct VASP's stress for its cutoff."}, "notes": ["VASP strained the relaxed crystal, in rev-vdW-DF2."], "values": {"bulk_modulus_in_GPa": 102, "shear_modulus_in_GPa": 30, "Young's_modulus_in_GPa": 81}, "structure": {"cell": {"a": 5.425}, "sites": [["Cd", "4a", 0, 0, 0], ["F", "8c", 0.25, 0.25, 0.25]], "relaxed_in": "rev-vdW-DF2", "starting_structure": "a measured one from the Crystallography Open Database"}, "notes_on_the_results": {"notes": ["Elastic constants in GPa (atoms relaxed under strains of about 1%): C₁₁ = 174, C₁₂ = 66.5, C₄₄ = 19.5.", "A polycrystal, by Hill's mean: bulk modulus 102 GPa, shear modulus 29.7 GPa, Young's modulus 81.3 GPa, Poisson's ratio 0.37."]}, "run_times": {"this_calculation": ["The learned potential PET-OMat, finite-difference Hessian to precondition DFT's relaxation, 2 runs (3 atoms): 11 s each on 4 vCPUs (AMD EPYC).", "VASP, rev-vdW-DF2 relaxation in a fixed cell for the elastic constants, 2 runs (3 atoms, 432 k-points, 2 steps): 36 to 37 s each on 16 vCPUs (AMD EPYC).", "Together these used 21 vCPU-minutes."]}}